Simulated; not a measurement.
{"property": "capture of carriers at a defect's level", "host": "monoclinic HfO₂", "formula": "HfO2", "space_group": "P2_1/c", "defect": "Ca on a site of Hf next to Ti on a site of Hf", "symbol": "Ca_Hf–Ti_Hf", "level": "(+2/+1)", "method": "Every value is calculated by DFT, and not measured, in our plane-wave PAW DFT code. Each is under its method's name: the screened hybrid HSE06; DD-r²SCAN, which is r²SCAN with a share of 1/ε∞ = 0.22 of unscreened exact exchange; the middle-range hybrid HISS; or plain r²SCAN, whose gap is too narrow. The cell has 144 sites, on r²SCAN's lattice, with one mean-value k-point and smooth cutoffs centred on 510 eV (HSE06 and HISS) and 540 eV (DD-r²SCAN and r²SCAN). Each charge's start came from a search of many sites, shapes and spins in r²SCAN and HSE06, on an earlier build. HSE06 relaxed those starts. To find two states that a downhill path joins, one charge's structure is then given the other charge and relaxed. Each method relaxed both states at those spins, and followed each along the line through the minima, with closed shells kept unpolarised. Lower electronic states were searched for at both minima's structures, and not at the other points. The points take a looser SCF tolerance than the default, which moved a test's energy by under 0.2 meV. Where the carrier leaves its orbital on the defect, the difference of the two curves is extended as a straight line. Levels have Kumagai and Oba's correction (Phys. Rev. B 89, 195205), and count from that method's own band edges. The ions beyond the cell are added, as a second vibration that a point charge displaces, to the relaxation energies, Huang–Rhys factors, light, barriers and cross-sections. Cross-sections follow Alkauskas, Yan and Van de Walle (Phys. Rev. B 90, 075202), on each method's anharmonic curves. All take HSE06's electron–phonon coupling with the bands within 26 meV of the edge, uncorrected for the cell's charge, and a point charge's Sommerfeld factor at HSE06's harmonic mean mass. That analysis is by our own code. There is no spin–orbit coupling, dispersion term, vibrational entropy or narrowing of the gap by vibrations.", "lab_check": {"result": "This kind missed most of the marks that were set before it was compared with measurements. Only its levels passed. The figures are HSE06's, mostly for Si, Ge and GaN, and no gate oxide or silicon nitride was checked.", "levels": "Passed in HSE06 and DD-r²SCAN, and missed in the other two. 55 of 57 were found, and missed by 0.13 eV on average (10% of the gap), and by up to 0.67. DD-r²SCAN's missed by 0.13, HISS's by 0.18 and r²SCAN's by 0.28. Differences within a host missed by 0.14 eV, which is 90% of their mean size, though those over 0.2 eV had the right sign in 93% of pairs. The only three in oxides (Ga₂O₃ and ZnO) were all about 0.4 eV too shallow (34 to 71% of their depth). HSE06's gaps of GaN and AlN are 8% too narrow, and the other hybrids' 5 to 16% too wide. Oxides' gaps may be further off.", "relaxation_energies": "Missed. 20 were too large by 0.17 eV on average (53% of the measured mean), as an offset and not a factor, and the other hybrids' were larger still. In GaN about 0.07 eV of that comes from how the measured ones are defined. Changes within a host were good to 28%, and those over 0.1 eV had the right sign in 96% of pairs. Ten phonon energies were 37% too low, largely as they leave out the ions beyond the cell.", "light": "Missed. All 16 energies were too low, by 0.45 eV on average (17%; DD-r²SCAN's missed by 12% and HISS's by 11%) and by up to 1.3 in ZnO, though changes over 0.2 eV within a host all had the right sign. Ten widths in GaN were within 11% on average, but their order was unreliable.", "cross_sections": "Missed badly. 30 of 44 got a value. The 16 that release under three times their relaxation energy were off by a median factor of 10, and by up to 10⁵. The other 14 were off by a median factor of about 6,000, and by up to 10¹⁰ or more, nearly all too low, as were all 7 at attractive centres.", "barriers": "Missed. The cross-sections' own had a value for only 11, which missed by 0.02 eV on average, or as much as their size. Of the 16 classical barriers on the curves, 8 were under 0.1 eV, and the rest were 0.12 to 2.3 eV. So a high barrier or a small cross-section here doesn't show that the real capture is slow."}, "known_error": "A random sample, of 69 levels of 25 defects, was repeated in HSE06 in a cell about twice as large, at one k-point. In gaps over 2 eV the levels moved by 0.3% of the gap on average, the relaxation energies by 1.5% of their mean and the barriers by 5% of theirs. In narrower gaps those were 1.3%, 7% and 27%, the last mostly in a few cases. Cross-sections typically moved under twofold, but at worst by over 10⁵ (in Ge). By the later, fuller set of those repeats, about one in nine distances between the minima, and one in seven Huang–Rhys factors, moved by 10% or more. Searching 26 crossings in all coordinates changed their barriers by about 20% of their mean, and lowered 5 by over 0.1 eV. In a small cell, VASP's HSE06 repeated 172 sums of the two relaxation energies to 0.3% of their mean in the wider gaps, and to 0.5% in the narrower. In one more it ended in another electronic state, and was 55% higher. A barrier that rests on an extended curve is rough. Searching 61 defects again, with three times the random moves, found a lower state at 7 of their 183 stable charges (4%).", "definitions": "Q is the mass-weighted distance along the straight line from the higher charge's minimum (x = 0) to the lower's (x = 1). A charge's relaxation energy is its energy at the other's structure above its own minimum. Its phonon energy is from the cell's curvature along Q about that minimum, and its Huang–Rhys factor counts the phonons in its relaxation. A barrier on the curves is the least classical energy at which the two states meet, with the carrier at its band's edge. Tunnelling or a crossing off the line can make a real activation energy far lower, and a repulsive centre's field adds to it. Marcus's is (released − λ)²/4λ, for the mean relaxation energy λ, where the two are within twofold. A capture is inverted if it releases more than the final charge's relaxation energy. Light's energies are vertical ones, between the level and that band's edge. They're given where they lie in the gap and both charges keep the carrier on the defect, and don't show that it glows. A width is at half height, for a Gaussian. It takes one vibration along the line for all those in the cell, and so is narrower than they would give wherever soft and stiff ones both take part. A cross-section is for direct capture by many phonons alone, into one final structure, and is the coefficient over √(3kT/m), with the density-of-states mass. It leaves out capture through excited or hydrogen-like states, other vibrations, Auger capture and light, so a real one can be far larger. The carrier is taken to be in its band, though many oxides trap holes by themselves. A host's atom between the sites, with an empty site beside it, has sometimes just swung aside by about 1 Å, with its bonds whole. A small v is a vacancy.", "notes_with_values_in_HSE06_unless_they_name_another_method": ["In this host HSE06 traps a hole with no defect, about 0.11 eV from its band's edge. So a defect binds one only by as much as its level is deeper than that.", "Some of these results are doubtful; see the notes after them."], "band_gap_eV": {"HSE06": 5.72, "DD-r²SCAN": 6.58, "HISS": 6.58, "r²SCAN": 4.59}, "level_above_valence_band_eV": {"HSE06": 0.27, "DD-r²SCAN": 0.76, "HISS": 0.78}, "distance_between_the_minima_u½Å": {"HSE06": 3.18, "DD-r²SCAN": 3.32, "HISS": 3.42}, "longest_move_of_an_atom_Å": {"HSE06": 0.2, "DD-r²SCAN": 0.21, "HISS": 0.22}, "part_of_each_relaxation_energy_from_ions_beyond_the_cell_eV": 0.28, "states": [{"charge": 2, "net_spin_μB": 2, "structure_in_HSE06": "One Ca lies on a 7-fold site of Hf, with 6 O at 2.18 to 2.36 Å. One Ti lies 0.35 Å from a 7-fold site of Hf, with 7 O at 1.93 to 2.24 Å. Those two atoms are 3.59 Å apart. Of the host's other atoms, these have drawn together: O–O from 2.79 to 1.43 Å.", "relaxation_is_a_rough_one_from_an_extended_curve_in": "HSE06, DD-r²SCAN and HISS", "relaxation_energy_eV": {"HSE06": 1.14, "DD-r²SCAN": 1.22, "HISS": 1.43}, "phonon_energy_meV": {"HSE06": 27, "DD-r²SCAN": 28, "HISS": 29}, "Huang_Rhys_factor": {"HSE06": 35.0, "DD-r²SCAN": 36.0, "HISS": 43.0}}, {"charge": 1, "net_spin_μB": 1, "structure_in_HSE06": "One Ca lies on a 7-fold site of Hf, with 6 O at 2.18 to 2.35 Å. One Ti lies on a 7-fold site of Hf, with 7 O at 1.94 to 2.22 Å. Those two atoms are 3.63 Å apart. Of the host's other atoms, these have drawn together: O–O from 2.79 to 1.43 Å.", "relaxation_energy_eV": {"HSE06": 1.33, "DD-r²SCAN": 1.44, "HISS": 1.53}, "phonon_energy_meV": {"HSE06": 31, "DD-r²SCAN": 31, "HISS": 31}, "Huang_Rhys_factor": {"HSE06": 38.0, "DD-r²SCAN": 41.0, "HISS": 43.0}}], "electron_capture": {"reaction": "Ca_Hf–Ti_Hf(+2) + e⁻ → Ca_Hf–Ti_Hf(+1)", "centre": "attractive", "energy_released_eV": {"HSE06": 5.45, "DD-r²SCAN": 5.82, "HISS": 5.79}, "barrier_rests_on_an_extended_curve_in": "HSE06, DD-r²SCAN and HISS", "barrier_on_the_curves_eV": {"HSE06": "over 2.5", "DD-r²SCAN": "over 2.5", "HISS": "over 2.5"}, "Marcus's_barrier_eV": {"HSE06": "over 2.5", "DD-r²SCAN": "over 2.5", "HISS": "over 2.5"}, "emitted_light_eV": {"HSE06": 4.12, "DD-r²SCAN": 4.39, "HISS": 4.26}, "its_width_at_0_K_eV": {"HSE06": 0.55, "DD-r²SCAN": 0.56, "HISS": 0.57}, "doubts_on_the_cross_section": "In HSE06 the capture releases over three times its relaxation energy, where one vibration gives far too little, and other routes usually take over. The coupling along the line is very weak, as it is where symmetry forbids it, so other vibrations, or a band just past the edge, may carry the capture. An attractive centre often captures much faster through its hydrogen-like states.", "direct_multiphonon_cross_section_at_300_K_cm²": {"HSE06": "under 1e-24", "DD-r²SCAN": "under 1e-24", "HISS": "under 1e-24"}, "in_HSE06": {"coupling_eV_per_u½Å": 0.002, "coupling_taken_at": "Ca_Hf–Ti_Hf(+2)", "Sommerfeld_factor_at_300_K": 21.0}}, "hole_capture": {"reaction": "Ca_Hf–Ti_Hf(+1) + h⁺ → Ca_Hf–Ti_Hf(+2)", "centre": "repulsive", "energy_released_eV": {"HSE06": 0.27, "DD-r²SCAN": 0.76, "HISS": 0.78}, "barrier_rests_on_an_extended_curve_in": "HSE06, DD-r²SCAN and HISS", "barrier_on_the_curves_eV": {"HSE06": 0.18, "DD-r²SCAN": 0.05, "HISS": 0.08}, "Marcus's_barrier_eV": {"HSE06": 0.19, "DD-r²SCAN": 0.06, "HISS": 0.08}, "absorbed_light_that_frees_the_carrier_eV": {"HSE06": 1.6, "DD-r²SCAN": 2.19, "HISS": 2.31}, "direct_multiphonon_cross_section_at_300_K_cm²": {"HSE06": 1.1e-19, "DD-r²SCAN": 1.7e-17, "HISS": 5.7e-18}, "its_range_among_the_hybrids_in_decades": 2.2, "in_HSE06": {"coupling_eV_per_u½Å": 0.046, "coupling_taken_at": "Ca_Hf–Ti_Hf(+2)", "Sommerfeld_factor_at_300_K": 0.0014, "coefficient_at_300_K_cm³_per_s": 7e-13, "cross_section_cm²": {"150 K": 4.2e-22, "450 K": 1.3e-18}, "its_activation_energy_near_300_K_eV": 0.18}}, "agreement_between_methods": {"the_level_lies": {"in the gap's lower half": "HSE06, DD-r²SCAN and HISS"}, "the_lower_barrier_on_the_curves_is": {"the hole's": "HSE06, DD-r²SCAN and HISS"}, "the_electron's_capture_is": {"inverted": "HSE06, DD-r²SCAN and HISS"}, "the_hole's_capture_is": {"not inverted": "HSE06, DD-r²SCAN and HISS"}, "range_of_λ_among_the_hybrids_as_percent_of_its_mean": 18}, "atoms_in_HSE06": {"orbital_that_takes_the_carrier": "By Löwdin's projections at x = 0.5 and one k-point, which can make like atoms differ, it has 58% on O6 (mostly p), 9% on O3 (mostly p) and 7% on O13 (mostly p), and 4% on the half of the atoms that is furthest from the defect.", "bonds_and_near_distances_that_change_most_Å_from_+2_to_+1": ["Hf2–O6 2.253 → 2.094", "O6–Ti1 2.130 → 1.973", "O5–Ti1 1.980 → 2.115", "O16–Hf2 2.128 → 2.255", "Hf1–O6 2.273 → 2.181", "O2–Ti1 1.941 → 2.029"], "columns": "atom | place at x = 0, in Å from the defect's middle | move to x = 1, in Å | moments at x = 0 and 1, in μB | Bader charges likewise", "nearest_atoms": ["Ca1 | 0.34 1.19 -1.30 | 0.00 -0.01 -0.01 | 0.01 0.01 | 1.60 1.59", "Ti1 | -0.34 -1.19 1.30 | 0.18 -0.09 0.01 | -0.01 0.00 | 2.40 2.41", "O1 | -0.68 -2.56 -0.03 | 0.05 -0.04 0.00 | 0.00 0.00 | -1.34 -1.34", "O2 | -1.14 -0.15 -0.13 | 0.06 -0.03 0.00 | 0.00 0.00 | -1.34 -1.36", "O3 | 1.07 0.17 1.40 | -0.06 0.15 0.06 | 0.08 0.00 | -0.64 -0.67", "O4 | -1.06 -2.58 2.51 | 0.02 -0.01 0.00 | 0.01 0.00 | -1.35 -1.36", "O5 | -1.54 -0.02 2.35 | 0.04 -0.01 0.02 | 0.00 0.00 | -1.35 -1.37", "O6 | 1.50 -2.21 1.63 | 0.07 0.04 -0.04 | 0.76 0.00 | -0.84 -1.31", "O7 | 2.29 2.08 -0.88 | -0.01 -0.01 0.00 | 0.02 0.02 | -1.35 -1.36", "O8 | -0.33 2.64 -2.80 | -0.01 0.01 0.00 | 0.00 0.00 | -1.39 -1.40", "O9 | 0.94 -0.13 2.79 | 0.02 0.03 0.04 | 0.01 0.00 | -0.72 -0.75", "O10 | 1.62 -0.59 -1.87 | -0.01 -0.02 0.00 | 0.79 0.78 | -0.83 -0.84", "O11 | -0.77 2.71 -0.03 | 0.01 -0.01 0.01 | 0.00 0.00 | -1.39 -1.39", "O12 | -0.74 -0.05 -2.98 | 0.00 0.01 -0.01 | 0.00 0.00 | -1.40 -1.40", "Hf1 | 2.56 -1.50 3.52 | -0.05 -0.03 -0.06 | 0.00 0.00 | 2.76 2.76", "O13 | 1.24 -2.88 4.15 | -0.01 -0.01 0.08 | 0.06 0.00 | -1.34 -1.36", "O14 | 2.11 -2.91 -0.93 | 0.02 -0.06 -0.08 | 0.11 0.10 | -1.31 -1.31", "O15 | 1.19 -4.76 0.61 | -0.01 -0.03 -0.03 | 0.02 0.00 | -1.34 -1.35", "Hf2 | 2.94 -3.76 0.85 | -0.09 0.09 0.03 | 0.01 0.00 | 2.78 2.77", "O16 | 3.96 -5.22 -0.31 | 0.00 -0.01 0.00 | 0.00 0.00 | -1.40 -1.41"]}, "curves_in_HSE06": {"columns": "x | Q in u½Å | the cell's energy in eV above its own minimum, of Ca_Hf–Ti_Hf(+2) | of Ca_Hf–Ti_Hf(+1). Brackets mark a point that the curve leaves out, as one charge's electrons are changing their state there or before it, and a dash one that wasn't obtained.", "points": ["-1.62 | -5.15 | 2.608 | –", "-1.20 | -3.82 | 1.406 | –", "-0.80 | -2.53 | 0.607 | –", "-0.40 | -1.28 | 0.152 | (1.518)", "0.00 | 0.00 | 0.000 | 1.050", "0.25 | 0.79 | 0.054 | 0.603", "0.50 | 1.59 | 0.207 | 0.273", "0.75 | 2.38 | (0.408) | 0.070", "1.00 | 3.18 | (0.467) | 0.000", "1.36 | 4.31 | (0.605) | 0.149", "1.71 | 5.43 | (1.041) | 0.613", "2.06 | 6.54 | (1.813) | 1.415", "2.42 | 7.67 | (2.983) | 2.617"]}, "repeats": {"HSE06_in_96_sites_at_one_k_point": {"note": "A relaxation energy is a rough one, from an extended curve.", "level_above_valence_band_eV": 0.3, "distance_u½Å": 3.1, "relaxation_energies_eV": [1.13, 1.33], "barriers_eV": {"electron": "over 2.5"}}, "HSE06_in_288_sites_at_one_k_point": {"note": "A relaxation energy is a rough one, from an extended curve.", "level_above_valence_band_eV": 0.25, "distance_u½Å": 3.36, "relaxation_energies_eV": [1.13, 1.34], "barriers_eV": {"electron": "over 2.5"}, "cross_sections_at_300_K_cm²": {"electron": "under 1e-24", "hole": 3.5e-20}}}, "host_crystal": {"primitive_cell_Å": ["5.1136 0.0000 -0.0068", "0.0000 5.1816 0.0000", "-0.8647 0.0000 5.2237"], "supercell_matrix": [[-1, 2, -1], [1, 2, 1], [2, -1, -1]], "nearest_image_Å": 12.4, "means_over_directions_in_r²SCAN": {"optical_permittivity": 4.55, "static_permittivity": 17.6, "mean_longitudinal_optical_phonon_meV": 83}, "masses_of_one_band_and_valley_in_HSE06": {"electron": {"density_of_states": 1.6, "harmonic_mean": 1.3}, "hole": {"density_of_states": 3.1, "harmonic_mean": 2.7}}}, "notes_on_the_results": {"notes_with_values_in_HSE06_unless_they_name_another_method": ["This Ca_Hf–Ti_Hf(+1) lies 0.30 eV above the lowest that was found at that charge, and so is metastable. The level between the two charges' lowest states is at -0.03 eV from the valence band's edge.", "The search for starts, in HSE06 or r²SCAN, met a state a little under its own lowest Ca_Hf–Ti_Hf(+1), at this charge or another, in which the host had rearranged further or another defect had formed. That state wasn't taken as a start.", "In r²SCAN a carrier spread over the cell on relaxing, so there are no values.", "With no defect, this host traps two holes in HSE06 as an O–O bond, and this level is little deeper than that, if at all. "]}, "run_times": ["HSE06 relaxation and search for lower electronic states in our DFT code, 3 runs (144 atoms): 39 to 58 s each on one H100.", "HSE06 in our DFT code: both charges' relaxations, the points of both curves, and the searches for lower electronic states, 3 runs (96 to 288 atoms): 246 to 1,367 s each on one H100.", "HSE06 relaxation of the perfect supercell, and band edges in the primitive cell, in our DFT code, 3 runs (96 to 288 atoms): 12 to 42 s each on one H200.", "HSE06 electron–phonon couplings with the band edges in our DFT code, 2 runs (144 to 288 atoms): 139 to 593 s each on one H100.", "DD-r²SCAN in our DFT code: both charges' relaxations, the points of both curves, and the searches for lower electronic states (144 atoms): 432 s on one H100.", "DD-r²SCAN relaxation of the perfect supercell, and band edges in the primitive cell, in our DFT code (144 atoms): 17 s on one H200.", "HISS in our DFT code: both charges' relaxations, the points of both curves, and the searches for lower electronic states (144 atoms): 507 s on one H100.", "HISS relaxation of the perfect supercell, and band edges in the primitive cell, in our DFT code (144 atoms): 49 s on one H200.", "r²SCAN in our DFT code: both charges' relaxations, the points of both curves, and the searches for lower electronic states (144 atoms): 1,527 s on 32 vCPUs (Intel Xeon 6975P-C).", "r²SCAN relaxation of the perfect supercell, and band edges in the primitive cell, in our DFT code (144 atoms): 20 s on 32 vCPUs (AMD EPYC)."]}